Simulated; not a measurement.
{"formula": "TlPt2S3", "space_group": "R-3m", "property": "refractive index and optical absorption", "method": {"name": "r²SCAN+rVV10 by independent particles, moved to HSE06's gap, without excitons, local fields, phonons or spin–orbit coupling", "program": "dft", "known_error": "In our tests on 54 crystals with direct gaps over 1.2 eV, it missed the refractive index measured below the gap by 3% on average, while Abbe numbers were about a quarter too high, and absorption near the edge was often only half the measured."}, "notes": ["If p, d or f levels of Tl and Pt form a band edge, spin–orbit coupling mixes them, which can shrink the spread between polarisations.", "The onsets share the error of HSE06's gap. In our tests on nine compounds of Pd, Pt or Ir without moments, none an oxide, fluoride or chloride, HSE06 missed the measured gap by 0.3 eV on average, either way.", "Coordinates of k are in the reciprocal axes of the conventional cell.", "The remaining notes are on the crystal's structure and ground state.", "The gap in r²SCAN+rVV10 is typically 20 to 30% too narrow, by our tests.", "With spin–orbit coupling a gap in r²SCAN+rVV10 is usually too narrow, so it needn't be nearer the real one than the gap without."], "caution": "Some of these results are doubtful; see the notes after them.", "structure": {"cell": {"a": 7.066, "c": 18.163}, "sites": [["Tl", "6c", 0, 0, 0.2083], ["Pt", "3a", 0, 0, 0], ["Pt", "9e", 0.5, 0, 0], ["S", "18h", 0.1635, 0.8365, 0.601]], "relaxed_in": "r²SCAN+rVV10", "starting_structure": "a calculated one from the Alexandria database"}, "values": {"refractive_index_at_long_wavelengths": 3.45, "electronic_permittivity": 11.9, "refractive_index_at_589_nm": 5.08, "refractive_index_at_589_nm_by_polarisation": {"across c": 5.33, "along c": 4.55}, "birefringence_at_long_wavelengths": 0.251, "birefringence_at_589_nm": 0.775, "abbe_number": null, "onset_of_direct_absorption_at_1_per_μm_eV": 1.61, "onset_above_band_gap_eV": 0.08, "onset_of_direct_absorption_at_10_per_μm_eV": 1.99, "direct_absorption_at_589_nm_per_μm": 32, "efficiency_of_an_ideal_solar_cell_0.5_μm_thick_by_direct_absorption_percent": 29.0}, "ground_state": {"method": "r²SCAN+rVV10", "program": "dft", "energy_above_hull_meV_per_atom": 6, "magnetic_order": "none"}, "notes_on_the_results": {"notes": ["Every transition is moved up by 0.26 eV, which makes the least direct gap 1.53 eV, as in HSE06. That is also its band gap.", "The transition across r²SCAN+rVV10's least direct gap, at the zone-boundary point k = (0, 0, 1.5), is allowed: its Kane energy 2|p|²/m is 3.85 eV, as a mean over polarisations (0.00 across c and 12 along c).", "Some polarisation reaches 1 per μm at 1.54 eV, and at 1.86 eV all of them do, a spread of 0.32 eV. By axis, it is first reached at 1.86 eV across c and 1.54 eV along c.", "Up to 9 eV, the mean ε₂, smoothed by 0.1 eV, has peaks of 15 at 2.2 eV, 14 at 3.3 eV and 6.7 at 7.7 eV.", "Light of 589 nm lies above the direct gap, so the index there is the real part of a complex one, which we haven't tested and which can change fast with the wavelength. The mean index doesn't rise from 656 nm to 486, where it is 4.58 and 3.79, so it has no Abbe number.", "Sunlight (AM1.5G) offers 28.0 mA/cm² above the band gap of 1.53 eV, of which a film 500 nm thick on a mirror, with no reflection at its front, absorbs 25.6. With only the radiative loss of a perfect absorber with that gap, a film's efficiency would be 29.0%.", "Spin–orbit coupling, which is left out, narrows the least direct gap by 0.33 eV, and may move the onsets by as much. A solar cell's efficiency could be far from this one.", "The remaining notes are on the crystal's structure and ground state.", "The crystal lies 6 meV per atom above another structure of this formula, one from the Materials Project in space group P-3m1."]}, "run_times": {"this_property": ["HSE06 single point with band energies (12 atoms, 4×4×4 k-mesh, bands at 1 k-point): 34 s on 16 vCPUs (Intel Xeon).", "r²SCAN+rVV10 single point with independent-particle optics (12 atoms, 4×4×4 k-mesh, 137 bands, k·p interpolation between the k-points): 89 s on 4 vCPUs (Intel Xeon).", "r²SCAN+rVV10 single point with independent-particle optics (12 atoms, 4×4×4 k-mesh, 1 k-point for the optics, 38 empty bands): 28 s on 4 vCPUs (Intel Xeon).", "Together these used 17 vCPU-minutes."]}}